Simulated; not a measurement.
{"formula": "Y2Ru3Ga", "space_group": "R-3m", "property": "orbital make-up of the electronic states", "method": {"name": "r²SCAN, with Löwdin's projections of the states", "program": "our DFT code", "known_error": "In our tests on 61 crystals, our DFT code and VASP agreed within 0.05 eV on a centre and 1 point on a share nine times in ten, but another choice of orbitals often changes a share by 10 to 60% of itself, and typically moves a centre by 0.1 eV, or by 0.3 for an early metal's d and 0.7 for a metal's p."}, "notes": ["Our DFT code projects the states on free atoms' orbitals, made orthogonal by Löwdin's method, and our own script averages over energy, so counts and shares are approximate.", "A shell's centre is the mean energy of the middle 80% of its filled states, over all its element's atoms, and its marks are the means around their 10% and 90% points. Its count includes its share of the bonds, so a formally empty shell has one too.", "Energies are from the Fermi level, and states are counted down to −12 eV, or −17 for Y 4d, Ga 4s and Ga 4p. A shell may have gaps between its marks, so its centre is a mean and needn't be a level. Weight in a distant band can pull a mark far out, and the centre too.", "Densities of states are of both spins, and are converged to about 5%, except beside narrow peaks and in dips. Those at the Fermi level are averaged over about 0.1 eV, so beside a steep edge they take in its tail.", "The rest of the states lies in shells that aren't named, such as most elements' outer s, or in no orbital, as between the atoms. Most metals' empty p shells aren't projected on, so their neighbours' counts and shares take in part of that weight.", "The d shell of Y is wide enough to take in part of the neighbours' states, so its weight in the filled states and at the Fermi level can be too high.", "The remaining notes are on the crystal's structure and ground state.", "r²SCAN can give a metal moments that are too large, or that the real one lacks, and can choose the wrong order."], "caution": "The crystal's structure or ground state is in some doubt; see the notes after the results.", "structure": {"cell": {"a": 5.404, "c": 12.753}, "sites": [["Y", "6c", 0, 0, 0.3759], ["Ru", "9d", 0.5, 0, 0.5], ["Ga", "3a", 0, 0, 0]], "relaxed_in": "r²SCAN", "starting_structure": "a calculated one from the Alexandria database"}, "values": {"filled_shells": {"Y 4d": {"electrons_per_atom": 2.0, "centre_eV": -2.31, "lower_mark_eV": -4.9, "upper_mark_eV": -0.5}, "Ru 4d": {"electrons_per_atom": 7.3, "centre_eV": -2.37, "lower_mark_eV": -4.1, "upper_mark_eV": -0.7}, "Ga 4s": {"electrons_per_atom": 1.1, "centre_eV": -7.34, "lower_mark_eV": -8.2, "upper_mark_eV": -3.6}, "Ga 4p": {"electrons_per_atom": 2.3, "centre_eV": -3.08, "lower_mark_eV": -4.7, "upper_mark_eV": -0.9}}, "states_at_the_fermi_level_per_eV_per_atom": 0.6, "mean_states_per_eV_per_atom_in_ranges_from_the_fermi_level": {"−1.5 to 0 eV": 0.91, "−0.3 to 0 eV": 0.62, "0 to 0.3 eV": 0.57, "0 to 1.5 eV": 0.75}, "shares_at_the_fermi_level_percent": {"Ru 4d": 55, "Y 4d": 23, "Ga 4p": 8, "Ga 4s": 1, "the rest": 13}, "states_at_the_fermi_level_per_eV_per_atom_of_its_element": {"Y 4d": 0.41, "Ru 4d": 0.65, "Ga 4s": 0.051, "Ga 4p": 0.28}}, "ground_state": {"method": "r²SCAN", "program": "our DFT code", "energy_above_hull_meV_per_atom": 2, "magnetic_order": "ferromagnetic", "kind_of_order_is_decided_in_this_method": false}, "notes_on_the_results": {"notes": ["Within 1.5 eV of the Fermi level the density of states, per eV and atom and averaged over about 0.1 eV, is highest (1.21) at the lower end of that range. Within 1.5 eV of the Fermi level it is lowest (0.50) at +1.25 eV.", "The remaining notes are on the crystal's structure and ground state.", "The magnetic order is undecided, since the lowest states are too close to rank with confidence.", "The ground state leaves out spin–orbit coupling, which is strong on Ru, and can change or remove the moments, and with them the order and any gap."]}, "run_times": {"this_property": ["Our DFT code, r²SCAN single point with density of states (6 atoms, 8×8×8 k-mesh, 15×15×15 k-mesh for the density of states, spin-polarised): 35 s on 16 vCPUs (AMD EPYC)."]}}